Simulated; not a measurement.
{"formula": "Hf3N4", "space_group": "I-43d", "property": "the elastic constants, and the bulk, shear and Young's moduli", "method": {"name": "small strains, starting from the crystal as relaxed in optB86b-vdW", "program": "VASP 6.6.1", "run_in": "optB86b-vdW", "as_run": ["VASP strained the relaxed crystal, in optB86b-vdW."], "in_general": "The cell is strained slightly along each independent direction, its atoms are relaxed, and the elastic constants are read from the stresses, in the ground state's own method and magnetic order. The moduli are Hill's means for a dense polycrystal at 0 K. They say how a perfect crystal gives at first, and nothing of when it yields or breaks. Our DFT code, VASP or ABINIT gives the forces and stresses, and our own scripts fit the constants to them. Outside our DFT code they also relax the atoms, and they correct VASP's stress for its cutoff."}, "notes": ["VASP strained the relaxed crystal, in optB86b-vdW."], "structure": {"cell": {"a": 6.685}, "sites": [["Hf", "12a", 0.375, 0, 0.25], ["N", "16c", 0.0692, 0.0692, 0.0692]], "relaxed_in": "optB86b-vdW", "starting_structure": "a measured one from the Crystallography Open Database"}, "values": {"bulk_modulus_in_GPa": 249, "shear_modulus_in_GPa": 143, "Young's_modulus_in_GPa": 361}, "notes_on_the_results": {"notes": ["Elastic constants in GPa (atoms relaxed under strains of about 1%): C₁₁ = 455, C₁₂ = 146, C₄₄ = 136.", "A polycrystal, by Hill's mean: bulk modulus 249 GPa, shear modulus 143 GPa, Young's modulus 361 GPa, Poisson's ratio 0.26."]}, "run_times": {"this_calculation": ["The learned potential PET-OMat, finite-difference Hessian to precondition DFT's relaxation, 3 runs (14 atoms): 8 to 12 s each on 4 vCPUs, summing to 31 s.", "VASP, optB86b-vdW relaxation in a fixed cell for the elastic constants, 3 runs (14 atoms, 5×5×5 k-mesh): from 2.1 min (2 steps) to 5.0 min (3 steps) on 16 vCPUs, summing to 9.6 min.", "Together these used 2.6 vCPU-hours."]}}